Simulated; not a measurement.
{"formula": "Mn2PdO6", "space_group": "C2/m", "property": "electronic permittivity and Born charges", "method": {"name": "HSE06 perturbation theory, with the ions held, on the structure from r²SCAN+U+rVV10 (U = 1.7 eV on Mn), in its magnetic order", "program": "dft", "known_error": "In our tests of HSE06 on 15 magnetic insulators, beside four in which it gave no value or didn't finish, the electronic permittivity was typically 6% from the measured one, and no crystal's mean error was much over 10%, except in two compounds of Eu, whose values were 20 and 51% too high, but no tested crystal was made of layers or chains."}, "notes": ["The indices and the reflectance, at normal incidence, hold well below the gap and above the vibrations, and the polarisability is by Clausius and Mossotti's relation. A single permittivity is a mean over directions, and the single index and the reflectance follow from the mean electronic permittivity. The principal indices are listed lowest first, and the birefringence is their spread.", "Tensors have x along a and y in the plane of a and b, and a Born tensor is that of the atom at its site's listed position, with a row for each direction of the field. An element's sites are numbered in the structure's order.", "The structure's stability wasn't tested in HSE06.", "The remaining notes are on the crystal's structure and ground state.", "In our tests on oxides, the gap in r²SCAN with a U missed measured ones by 0.5 eV on average, and was about as often too wide as too narrow.", "r²SCAN+U+rVV10 can choose the wrong magnetic order, or give one to a crystal that really has none."], "values": {"electronic_permittivity": 7.03, "refractive_index": 2.65, "principal_refractive_indices": [1.767, 2.981, 3.013], "birefringence": 1.245, "reflectance_below_the_gap": 0.205, "electronic_polarisability_Å3_per_formula_unit": 15.5, "electronic_permittivity_tensor": [[5.95, 0, 2.97], [0, 8.89, 0], [2.97, 0, 6.25]], "born_charges_e": [{"site": "Mn", "mean": 4.56, "tensor": [[3.74, 0, 2.47], [0, 6.04, 0], [2.52, 0, 3.92]]}, {"site": "Pd", "mean": 3.61, "tensor": [[2.76, 0, 2.11], [0, 4.81, 0], [1.96, 0, 3.25]]}, {"site": "O1", "mean": -2.07, "tensor": [[-1.63, 0, -1.2], [0, -2.79, 0], [-1.06, 0, -1.8]]}, {"site": "O2", "mean": -2.31, "tensor": [[-1.91, 0, -1.25], [0, -3.04, 0], [-1.26, 0, -1.98]]}, {"site": "O3", "mean": -1.98, "tensor": [[-1.58, 0, -1.08], [0, -2.62, 0], [-1.19, 0, -1.76]]}]}, "structure": {"cell": {"a": 12.155, "b": 2.918, "c": 5.533, "beta": 98.15}, "sites": [["Mn", "4i", 0.331, 0, 0.6625], ["Pd", "2a", 0, 0, 0], ["O", "4i", 0.1646, 0, 0.1114], ["O", "4i", 0.1748, 0, 0.5642], ["O", "4i", 0.4887, 0, 0.7531]], "relaxed_in": "r²SCAN+U+rVV10 (U = 1.7 eV on Mn)", "starting_structure": "a calculated one from the Alexandria database"}, "ground_state": {"method": "r²SCAN+U+rVV10", "program": "dft", "energy_above_hull_meV_per_atom": 75, "magnetic_order": "antiferromagnetic"}, "notes_on_the_results": {"notes": ["Light that passes straight through the layers has indices of 2.981 and 3.013, which differ by 0.031."]}, "run_times": {"this_property": ["HSE06 single point (18 atoms, 24 k-points, spin-polarised): 30 s on 16 vCPUs (AMD EPYC).", "HSE06 DFPT permittivity and Born charges with their ground state (18 atoms, 24 k-points, further k-points of its own for the field's response, spin-polarised): 8.2 min on 16 vCPUs (AMD EPYC).", "Together these used 2.3 vCPU-hours."]}}